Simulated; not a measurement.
{"material": "amorphous Zn₂₉In₂₇Ge₂₃Sn₂₁ oxide", "family": "amorphous oxide semiconductors", "design": {"base": "Sn", "second": "In", "second_percent": 27, "third": "Ge", "third_percent": 23, "fourth": "Zn", "fourth_percent": 29}, "nominal_atomic_percent": {"Ge": 8.93, "In": 10.49, "O": 61.17, "Sn": 8.16, "Zn": 11.26}, "method": "One cell of this glass, which learned potentials quenched from the melt and DFT then relaxed. One cell's values scatter about the glass's. Springs kept the hot anions from pairing. So fast a quench leaves more disorder than a real glass has, and the composition may really crystallise or unmix. VASP then calculated the cells in r²SCAN+rVV10 at one k-point, without spin. A cell counts as relaxed if no force is over 0.15 eV/Å. A learned potential proposes how the ions follow a strain or a field, and directions in which it slides are pinned. That can leave one cell's modulus a fifth too high. The moduli are Voigt's averages, an upper bound. Neighbours are counted within 1.32 times the cation's usual distance to its three nearest anions, and their means are over the cations. The mean bond length averages each kind of bond's median. The formation energy is from the elements' crystals and molecules, whose runs had their own cutoff and k-meshes, with no correction. The electrons' responses are plain r²SCAN's. ε∞ is from our DFT code, by perturbation theory on a 3×3×3 mesh, with the cells as VASP had relaxed them. The ions' part of κ is VASP's, with Born charges from a finite field at one k-point. The spectrum is VASP's, of independent electrons on a 3×3×3 mesh, with the empty bands raised by HSE06's shift. Tauc's line is fitted where α is 30,000 to 200,000 per cm, and no gap is given where it ends well below the cells' lowest transitions. The index is at 633 nm, from our DFT code's ε∞, with that spectrum's dispersion.", "check_against_measurements": {"summary": "Against measurements on dense films and bulk glasses of oxides and oxynitrides, this method's mean error, and its root-mean-square error in a change, were: density 1% low and 5% (45 cases); Young's modulus 18% low and 21% (29 cases); index 1% high and 3% (34 cases); dielectric constant κ 3% low and 37% (76 cases); Tauc gap 13% low and 23% (31 cases, and 1 with no value). Over amorphous materials of all sorts, they were 1% high and 2% for 50 bond lengths, and 1% high and 13% for 53 coordination numbers. No formation energy or thermal conductivity was compared. Those cases had ε∞ from VASP's finite field at one k-point, so the index and κ with our DFT code's ε∞ haven't been compared with measurements.", "properties": {"density": {"bar": "met", "least_change_taken_as_resolved": "12%"}, "Young's modulus": {"bar": "missed, with an error in a change of 21% (23% among films), against a bar of 11% and 64% for predicting no change", "least_change_taken_as_resolved": "26%"}, "refractive index": {"bar": "missed, with an error in a change of 4.1% among films, against a bar of 3.5% and 19% for predicting no change", "least_change_taken_as_resolved": "7%"}, "dielectric constant κ": {"bar": "missed, with an error in a change of 37% (45% among films), against a bar of 15% and 90% for predicting no change", "least_change_taken_as_resolved": "57%"}, "mean bond length": {"bar": "missed, with an error in a change of 2.7% among films, against a bar of 2% and 22% for predicting no change", "least_change_taken_as_resolved": "4%"}, "mean coordination number": {"bar": "missed, with an error in a change of 13% (15% among films), against a bar of 10% and 69% for predicting no change", "least_change_taken_as_resolved": "17%"}}}, "atoms_in_the_cell": {"Ge": 9, "In": 10, "O": 60, "Sn": 8, "Zn": 11}, "density_g_per_cm3": 5.996, "youngs_modulus_gpa": 96.949, "mean_coordination": 5.158, "mean_bond_length_angstrom": 2.022, "formation_energy_ev_per_atom": -1.722, "static_dielectric_constant": 17.328, "refractive_index": 2.055, "bulk_modulus_gpa": 85.983, "shear_modulus_gpa": 36.945, "electronic_dielectric_constant": 4.044, "hse06_gap_between_levels_at_gamma_ev": 2.674, "failures": [], "structure_from_the_learned_potential": {"cubic_cell_side_angstrom": 10.721, "positions_angstrom": {"Ge": [[6.46, 0.623, 5.88], [10.586, 4.956, 7.794], [2.88, 3.739, 3.202], [7.73, 9.546, 1.069], [8.561, 6.811, 2.54], [5.269, 0.996, 10.37], [1.815, 7.775, 9.603], [0.571, 6.226, 1.572], [8.487, 8.58, 6.296]], "In": [[4.622, 9.342, 8.049], [5.656, 1.236, 2.983], [6.651, 5.91, 8.498], [1.186, 9.08, 6.979], [8.729, 4.949, 0.227], [7.894, 2.997, 8.676], [3.155, 3.835, 9.251], [5.68, 6.755, 4.022], [8.01, 10.719, 8.692], [9.291, 7.688, 9.553]], "O": [[1.962, 8.222, 5.147], [6.305, 4.868, 4.808], [5.333, 10.496, 4.532], [2.338, 5.276, 2.479], [3.943, 8.123, 0.267], [9.717, 6.984, 0.936], [9.47, 5.54, 9.016], [10.184, 3.174, 7.599], [3.94, 5.144, 0.02], [4.338, 3.056, 2.486], [3.294, 3.946, 4.875], [5.148, 1.858, 6.268], [1.55, 2.613, 9.982], [5.249, 5.8, 2.127], [7.666, 7.063, 6.753], [1.507, 2.738, 2.824], [4.611, 2.629, 10.336], [4.13, 10.707, 9.528], [1.621, 9.412, 10.224], [7.861, 6.956, 4.22], [6.735, 4.375, 10.048], [10.662, 4.645, 1.21], [6.701, 9.59, 10.375], [10.231, 6.512, 3.281], [7.912, 5.247, 2.113], [10.187, 1.236, 4.523], [7.453, 8.154, 2.072], [6.303, 10.315, 7.378], [0.374, 7.764, 8.557], [7.727, 0.239, 2.085], [8.844, 9.044, 7.971], [4.21, 8.054, 3.097], [2.822, 7.944, 8.162], [6.959, 1.374, 9.898], [3.337, 9.998, 6.6], [9.275, 9.445, 0.188], [8.88, 3.845, 4.681], [10.457, 9.778, 3.022], [7.293, 4.398, 7.241], [4.308, 4.765, 7.533], [1.674, 6.453, 0.022], [10.261, 1.368, 1.579], [2.621, 0.321, 4.33], [1.842, 0.148, 1.566], [2.485, 2.495, 7.452], [10.15, 5.689, 6.3], [4.952, 0.337, 1.267], [7.18, 1.561, 4.461], [0.782, 0.341, 6.978], [9.105, 2.991, 10.365], [1.547, 7.635, 2.216], [5.326, 7.448, 8.552], [10.148, 8.453, 5.683], [4.72, 7.653, 5.696], [6.793, 2.822, 1.86], [10.162, 0.636, 9.418], [1.6, 5.057, 8.015], [7.485, 6.89, 10.172], [8.004, 1.51, 7.111], [7.83, 9.893, 5.343]], "Sn": [[3.488, 6.705, 1.585], [3.731, 9.231, 4.722], [5.403, 4.074, 0.922], [0.216, 10.571, 0.409], [8.243, 5.436, 5.642], [0.445, 8.168, 3.912], [0.962, 0.834, 3.301], [0.769, 1.742, 8.335]], "Zn": [[4.024, 6.643, 7.2], [8.359, 1.876, 1.021], [7.444, 3.723, 3.458], [5.781, 7.833, 10.471], [2.49, 4.254, 6.501], [3.229, 1.19, 6.169], [0.625, 2.918, 0.929], [9.298, 2.323, 5.791], [3.32, 9.961, 0.672], [8.755, 0.114, 3.861], [5.377, 3.753, 6.114]]}}, "structure_relaxed_by_dft": {"cubic_cell_side_angstrom": 10.706, "positions_angstrom": {"Ge": [[6.468, 0.635, 5.881], [10.588, 4.959, 7.787], [2.873, 3.749, 3.207], [7.683, 9.527, 1.067], [8.556, 6.803, 2.532], [5.247, 1.003, 10.353], [1.793, 7.734, 9.584], [0.574, 6.2, 1.577], [8.469, 8.565, 6.268]], "In": [[4.608, 9.335, 8.048], [5.634, 1.241, 2.983], [6.585, 5.864, 8.48], [1.179, 9.055, 6.966], [8.706, 4.935, 0.234], [7.904, 2.984, 8.662], [3.158, 3.856, 9.248], [5.693, 6.75, 4.007], [7.989, 10.693, 8.685], [9.254, 7.668, 9.519]], "O": [[1.968, 8.213, 5.125], [6.318, 4.866, 4.798], [5.331, 10.496, 4.529], [2.321, 5.281, 2.471], [3.92, 8.112, 0.255], [9.695, 6.974, 0.938], [9.468, 5.519, 9.016], [10.195, 3.167, 7.592], [3.947, 5.165, 0.023], [4.326, 3.057, 2.483], [3.311, 3.988, 4.872], [5.146, 1.861, 6.266], [1.563, 2.633, 9.978], [5.227, 5.793, 2.142], [7.667, 7.045, 6.763], [1.497, 2.746, 2.841], [4.598, 2.641, 10.327], [4.092, 10.706, 9.51], [1.585, 9.362, 10.231], [7.872, 6.968, 4.226], [6.725, 4.352, 10.036], [10.625, 4.625, 1.225], [6.661, 9.574, 10.348], [10.233, 6.492, 3.281], [7.884, 5.237, 2.124], [10.187, 1.197, 4.543], [7.415, 8.129, 2.067], [6.295, 10.293, 7.375], [0.357, 7.725, 8.526], [7.694, 0.236, 2.084], [8.849, 9.042, 7.942], [4.212, 8.065, 3.078], [2.809, 7.927, 8.148], [6.946, 1.375, 9.884], [3.337, 9.978, 6.586], [9.227, 9.428, 0.174], [8.905, 3.84, 4.676], [10.435, 9.758, 2.966], [7.303, 4.378, 7.228], [4.35, 4.773, 7.547], [1.656, 6.407, 0.016], [10.231, 1.365, 1.592], [2.623, 0.322, 4.316], [1.842, 0.17, 1.556], [2.494, 2.499, 7.45], [10.157, 5.687, 6.285], [4.935, 0.342, 1.268], [7.172, 1.59, 4.445], [0.811, 0.337, 6.983], [9.106, 2.982, 10.345], [1.547, 7.641, 2.193], [5.317, 7.447, 8.525], [10.136, 8.455, 5.651], [4.722, 7.634, 5.669], [6.781, 2.815, 1.851], [10.164, 0.631, 9.427], [1.624, 5.07, 8.008], [7.456, 6.86, 10.143], [7.997, 1.5, 7.096], [7.814, 9.894, 5.325]], "Sn": [[3.479, 6.714, 1.593], [3.738, 9.225, 4.71], [5.404, 4.081, 0.93], [0.194, 10.525, 0.441], [8.246, 5.426, 5.636], [0.451, 8.164, 3.89], [0.963, 0.842, 3.293], [0.786, 1.733, 8.345]], "Zn": [[4.007, 6.643, 7.177], [8.335, 1.867, 1.008], [7.448, 3.678, 3.47], [5.757, 7.806, 10.446], [2.497, 4.245, 6.495], [3.229, 1.186, 6.175], [0.606, 2.907, 0.92], [9.312, 2.318, 5.794], [3.305, 9.947, 0.677], [8.734, 0.128, 3.837], [5.39, 3.749, 6.104]]}}, "run_times": ["r²SCAN response to a field in our DFT code, 4 runs (98 to 100 atoms): 28 to 29 s each on one H100."]}